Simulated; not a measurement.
{"formula": "InCl3", "space_group": "R-3", "property": "one free layer's structure and bands, and the energy to peel it off the crystal", "method": {"name": "r²SCAN+rVV10, with HSE06 for the gap that is marked so", "program": "dft", "known_error": "In our tests its exfoliation energies lay within the wide scatter of measurements for three crystals and 35% under the one measurement for a fourth, the gaps of 11 monolayers were on average a fifth narrower than tunnelling spectra give on a substrate (which itself narrows them), and the ionisation energies of three dichalcogenides were within 0.15 eV of the usual values on a substrate, so that with the narrow gaps their affinities came out 0.4 to 0.6 eV too large, while wide-gap BN's ionisation energy was 1.5 eV too small. Those tests were all without HSE06."}, "notes": ["The layer's values leave out spin–orbit coupling.", "The shortest contact between the crystal's layers is Cl–Cl.", "The layer was relaxed with about 14 Å of vacuum between its images, keeping its symmetry, and wasn't tested for distortions or unstable vibrations. Its cell is converged to about 0.3% by its stress, with any steps made between relaxations in fixed cells.", "The space group and the ground state are the bulk crystal's, as are the sizes of the errors in the later notes, though their warnings about the method hold for the layer too.", "The remaining notes are on the crystal's structure and ground state.", "The gap of a halide in r²SCAN+rVV10 is typically 25 to 35% too narrow, by our tests."], "caution": "Some of these results are doubtful; see the notes after them.", "values": {"exfoliation_energy_meV_per_Å2": 10.9, "exfoliation_energy_meV_per_atom": 48, "layer_band_gap_eV": 4.63, "layer_gap_is_direct": null, "layer_least_direct_gap_eV": 4.65, "layer_least_direct_gap_at": "Γ", "layer_band_gap_hse06_eV": 5.4, "layer_ionisation_energy_eV": 8.54, "layer_electron_affinity_eV": 3.91, "layer_magnetic_order": "none", "layer_thickness_between_outermost_nuclei_Å": 2.89, "layer_strain_when_freed_percent": 0.2, "layer_spacing_in_the_crystal_Å": 5.92, "shortest_contact_between_layers_Å": 3.68}, "structure": {"free_layer": {"layer_group_in_its_standard_setting": "p-31m", "cell": {"a": 6.416, "b": 6.416, "gamma": 120.0}, "columns": ["element", "x", "y", "height_Å"], "atoms": [["In", 0.3333, 0.6667, 0.0], ["In", 0.6667, 0.3333, 0.0], ["Cl", 0.0, 0.3533, -1.444], ["Cl", 0.3533, 0.0, -1.444], ["Cl", 0.6467, 0.6467, -1.444], ["Cl", 0.0, 0.6467, 1.444], ["Cl", 0.3533, 0.3533, 1.444], ["Cl", 0.6467, 0.0, 1.444]], "relaxed_in": "r²SCAN+rVV10"}, "bulk_crystal": {"cell": {"a": 6.402, "c": 17.746}, "sites": [["In", "6c", 0, 0, 0.1664], ["Cl", "18f", 0.0008, 0.3511, 0.4189]], "relaxed_in": "r²SCAN+rVV10", "starting_structure": "a calculated one from the Open Quantum Materials Database"}}, "ground_state": {"method": "r²SCAN+rVV10", "program": "dft", "energy_above_hull_meV_per_atom": 0, "magnetic_order": "none"}, "notes_on_the_results": {"notes": ["The layer's gap comes out indirect, with its valence top at a point 0.3 of the way from Γ to K and its conduction bottom at Γ, but by under 0.1 eV, too little for the method to settle.", "In HSE06, by the DFT code, at the same positions and without spin–orbit coupling, the layer's gap is 5.40 eV, direct or nearly so. The crystal's gap in HSE06 is 5.04 eV."]}, "run_times": {"this_property": ["r²SCAN+rVV10 single point, 8 runs (8 atoms): from 5 s to 14 s (both of those: 80 k-points) on 4 vCPUs (Intel Xeon), summing to 77 s.", "r²SCAN+rVV10 relaxation in a fixed cell, 3 runs (8 atoms, 16 k-points, cell with vacuum): from 11 s (5 steps) to 11 s (4 steps) on 4 vCPUs (Intel Xeon), summing to 33 s.", "r²SCAN+rVV10 single point with band energies (8 atoms, 16 k-points, bands at 18 k-points, cell with vacuum): 11 s on 4 vCPUs (Intel Xeon).", "r²SCAN+rVV10 single point with band energies (8 atoms, 16 k-points, bands at 36 k-points, cell with vacuum): 8 s on 16 vCPUs (Intel Xeon).", "HSE06 single point with band energies, 2 runs (8 atoms): 17 s (3×3×3 k-mesh, bands at 5 k-points) and 22 s (12 k-points, bands at 3 k-points, cell with vacuum) on 16 vCPUs (Intel Xeon).", "Together these used 21 vCPU-minutes."]}}